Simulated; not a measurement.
{"film": "amorphous In–Ga oxide (In:Ga = 2:1)", "defect": "one or two trapped holes", "series": "Trapped holes in amorphous In–Ga oxide (In:Ga = 2:1), from site to site", "method": "Plane-wave PAW DFT in our DFT code, at the one k-point (¼, ¼, ¼) and at the film's own fixed lattice. r²SCAN found the structures, with the middle of a smooth cutoff at 330 eV in the searches and then at 540 eV. HSE06, DD-PBE0 and HISS are single points at those structures, at 510 eV. DD-PBE0 has 1/ε∞ = 0.259 of exact exchange, by the film's calculated ε∞, and HISS is a double range-separated hybrid. An even number of electrons was relaxed without spin, and then tested for a lower magnetic state in r²SCAN, but not in the hybrids. \"HSE06, relaxed\" is no single point, but has each structure converged again in HSE06. At each charge DFT relaxed starting structures about the site. Where a first round of those gave a form of the wanted sort, with an even number of electrons, a learned potential proposed more. The lowest form of that sort was taken, which needn't be the lowest in the cell. Where hops were searched, it then settled, step by step, into any lower minimum that it reaches with its charge kept, either over less than 0.2 eV or, if that minimum is no hop away, by a way no higher than its lowest hop. The film wasn't annealed about it. No atom comes or goes, and charge 0 is the perfect film. At +2 two O are bonded, as a peroxide. The first starts lay within about 3.5 Å of the chosen O, and were followed wherever they relaxed to. At +1 one hole is trapped, within 4.2 Å of the chosen O, and may lie on other atoms. A single hole counts as trapped if two atoms have at least 0.45 of its spin in r²SCAN, by Hirshfeld's moments. r²SCAN tends to spread a hole, and to distort the film too little about it. It may find none where a hybrid would, and the hybrids' single points may bind one too weakly. That, or a missed form, would make the correlation energy U too low. So a hole was also relaxed in HSE06 directly, with the metals pushed back from one O near the defect, and the spin set there. It began from r²SCAN's lowest minimum, or from the form with no hole, and r²SCAN's starts may include its result. In \"HSE06, relaxed\", levels and comparisons between sites take the lower of the two forms, unless that hole went over 4.2 Å away. Where it's over 0.1 eV the lower, those comparisons leave out the other methods' values that involve this charge, as a film's means always do. They leave out those values in every method where HSE06's hole didn't stay at the defect, and r²SCAN's lies over 0.2 eV above one that spread or went elsewhere. A formation energy has the Fermi level at the same method's conduction edge and has Kumagai and Oba's correction for a charge's images. A level (q/q′) is the Fermi level at which those charges' lowest forms tie. Unless they say otherwise, levels are counted from the same method's conduction edge in the perfect cell, with its atoms at rest, so a positive one is in the band. The valence edge is that cell's highest filled level, and a level under it means that the holes would rather be in the band. Two charges' forms may lie at different places, and what is calculated from both then includes the energy of that move. The edges are from a 2×2×2 mesh through Γ. Electrons that spread over more than a quarter of the atoms are the band's, and give no value. Atoms' charges and spins, lengths and harmonic wavenumbers are r²SCAN's, the last with all but the defect's own atoms held. A free energy adds the ideal gases, those atoms' modes and an O₂'s spin states, less the chosen O's three modes for each O of the film that those atoms include or replace, and no other change in the film's vibrations or edges. To see whether the glass itself had relaxed, each of r²SCAN's forms was undone and relaxed, which can miss a gain. A form one hop away wasn't, and may include one. It's the end of a hop that was recorded, and others may end lower. In, Ga and Zn count as bonded to O, F or N within 2.65, 2.35 and 2.5 Å, and to Cl within 0.35 more. Two anions are bonded within 2.1 Å, or 2.3 with Cl. A metal's count of O leaves out an added O₂. Its bond to O is broken or made if it passes that length by 0.15 Å on both sides. Coordinates are in Å from the middle of the defect's anions, or from the O that has most of a lone hole, as are a form's distances to the chosen site and to other forms. The film's change leaves out any atom that is added or taken out, with its bonds.", "film's_making": "The film is modelled by 8 cubic, periodic and stoichiometric cells of 180 atoms, with no surface and no hydrogen of their own. A learned potential cooled each from a melt, at 10 K/ps from 1,900 to 700 K, at no pressure. r²SCAN relaxed the cells to zero pressure, though a cube keeps a shear stress of about 1 GPa, and aged them: it put a vacancy (neutral, and +2) or a proton at each O, or a hydride beside each metal atom, relaxed, undid that and relaxed again, and kept any form that was over 0.04 eV lower with no O–O or metal–metal bond. A wider search can still find lower ones. A sputtered or ALD film isn't made so, and its structure may differ.", "known_errors": "At 30 sites of ten such defects in three compositions, r²SCAN's search was repeated with up to twice the starts and other random shakes. Of their 55 forms, 51 kept their energy within 0.05 eV. The other four differed by 0.3 to 0.5 eV (20 to 35% of r²SCAN's mean gap), two each way, so a search can miss a lower form. In cells four times as large, relaxed again in r²SCAN at the lower cutoff and with no new search, 55 formation energies moved by 0.13 eV, and 39 levels by 0.12 (root mean squares; both about 9% of that gap). Those of charged added O, of two holes and of two trapped electrons moved by up to 0.5. One lone hole spread further there. At the same structures, 16 r²SCAN levels differed in VASP by 0.04 eV, and 47 formation energies by 0.08 (root mean squares; 3 and 6% of that gap). From each method's conduction edge, 27 two-electron levels of added O, and of N, F or Cl in an O's place, lay on average 0.60 eV higher in r²SCAN than in the RPA with G₀W₀'s edge, and 0.42 higher in HSE06 (20 and 14% of G₀W₀'s gap). DD-PBE0's and HISS's differed from the RPA's by 2 and 4% of it (root mean squares).", "lab_check": "No energy or level of this defect in an amorphous film was compared with a measurement, so those and their trends with composition are unchecked. We found no sound measured energy of a peroxide of In, Ga or Zn. In crystals, the enthalpies of making Li₂O₂, SrO₂ and BaO₂ from their metals' oxides and O₂ were compared with measured ones, at 298 K and with r²SCAN's harmonic modes. HSE06's were too high by 0.29 eV for each added O (a root mean square; 49% of their size), which misses our bar of 0.2 eV, DD-PBE0's by 49%, HISS's by 41% and r²SCAN's by 27%. HSE06's changes between metals were off by 17% of the measured changes, within our bar of 50%. In crystalline β-Ga₂O₃ a spin resonance is put down to a hole that traps itself on one O, though that is disputed. r²SCAN's search found none there, which is a miss. HSE06's direct relaxation was added after that, and so doesn't count, but traps one, with its level 0.14 eV (3% of the gap) over the valence edge. HSE06's gap of amorphous InGaZnO₄ is 21% under measured ones, and DD-PBE0's and HISS's are 8 to 9% over.", "cell": {"atoms": "In48 Ga24 O108", "side_Å": 13.28, "film's_density_g/cm³": 6.44}, "site": "cell 6, site 133, an O that was chosen for having the largest share of its cell's highest filled level in r²SCAN", "that_O_in_the_perfect_film": {"its_metals_(and_how_many_O_each_has)": "Ga at 1.82 Å (4 O), In at 2.11 Å (6 O), In at 2.25 Å (6 O)", "Bader_charge_e": -1.27, "electron's_potential_energy_over_the_mean_at_O_eV": 0.59, "atoms_within_3.5_Å_of_it_xyz": "O 0.00 0.00 0.00; Ga 1.40 1.15 0.07; In 0.92 -1.89 -0.08; In -2.07 -0.54 -0.72; O 2.53 -0.35 -0.61; O -2.30 -0.04 1.33; O -0.72 -2.10 -1.60; O -1.89 1.66 -1.44; Ga -0.24 1.84 -2.27; O -0.71 -2.54 1.28; O 1.12 2.50 -1.24; O 0.57 0.33 -3.05; O 0.45 1.86 2.51; Ga -1.64 -1.33 2.40; O 2.07 -2.16 1.76"}, "cell's_gap_eV": {"r²SCAN": 1.55, "HSE06": 2.56, "DD-PBE0": 3.34, "HISS": 3.52, "HSE06, relaxed": 2.62}, "calculated_static_permittivity_in_the_correction": 14.8, "charges": [{"charge": "+2", "starting_structures": "48, of which 2 shared their charge with a band, or had no bond to hold it", "it_is": "a peroxide ion", "bonds": ["O–O at 1.471 Å"], "its_anions": [{"atom": "O", "its_metals_(and_how_many_O_each_has)": "In at 2.17 Å (5 O), In at 2.24 Å (5 O), In at 2.30 Å (5 O)", "Bader_charge_e": -0.74}, {"atom": "O", "its_metals_(and_how_many_O_each_has)": "Ga at 1.85 Å (4 O)", "Bader_charge_e": -0.62}], "from_the_chosen_site_Å": 2.42, "film's_change": {"furthest_move": "O by 1.70 Å", "move_over_0.5_Å": "1 O", "bonds_broken": "3 In–O"}, "atoms_within_3.5_Å_xyz": "O 0.11 0.44 0.57; O -0.11 -0.44 -0.57; Ga 1.16 0.02 -1.84; In 0.57 -0.76 2.32; In -1.59 1.83 1.02; In 1.59 2.17 0.24; O 2.63 0.67 -0.92; O -1.87 2.08 -0.99; O -0.73 -2.36 1.73; O -2.64 -1.44 -0.70; O 0.13 2.98 1.65; O 1.70 -1.67 -2.46; Ga -2.07 -2.69 0.47; O 1.82 1.14 2.71", "its_own_atoms'_wavenumbers_cm⁻¹": [897, 558, 442, 374, 262, 173], "formation_energy_eV": {"r²SCAN": 2.69, "HSE06": 2.88, "DD-PBE0": 3.57, "HISS": 3.74, "HSE06, relaxed": 2.91}, "of_which_the_images'_correction_in_r²SCAN_eV": 0.37}, {"charge": "+1", "starting_structures": "11", "atoms_with_at_least_0.1_of_the_hole's_spin": [{"atom": "O", "its_metals_(and_how_many_O_each_has)": "Ga at 1.89 Å (5 O), In at 2.21 Å (6 O), In at 2.49 Å (7 O)", "Bader_charge_e": -0.87, "spin": 0.68}, {"atom": "O", "its_metals_(and_how_many_O_each_has)": "Ga at 2.03 Å (5 O), In at 2.11 Å (5 O), In at 2.24 Å (6 O), In at 2.34 Å (6 O)", "Bader_charge_e": -1.24, "spin": 0.14, "from_the_first_Å": 2.43}, {"atom": "O", "its_metals_(and_how_many_O_each_has)": "Ga at 1.82 Å (4 O), Ga at 1.87 Å (5 O), In at 2.14 Å (7 O)", "Bader_charge_e": -1.23, "spin": 0.11, "from_the_first_Å": 2.42}], "from_the_chosen_site_Å": 0.15, "film's_change": {"furthest_move": "Ga by 0.35 Å", "bonds_made": "1 Ga–O"}, "atoms_within_3.5_Å_xyz": "O 0.00 0.00 0.00; Ga 1.37 1.28 0.23; In 0.94 -2.00 -0.15; O -2.14 -0.05 1.11; O 2.34 -0.30 -0.60; In -2.21 -0.64 -0.95; O -0.69 -2.09 -1.68; O 0.60 1.80 2.15; O -1.88 1.57 -1.57; O -0.69 -2.61 1.15; O 1.11 2.44 -1.25; Ga -0.21 1.80 -2.35; Ga -1.62 -1.39 2.24; O 0.56 0.28 -3.11; O 2.08 -2.24 1.67", "formation_energy_eV": {"r²SCAN": 1.38, "HSE06": 1.73, "DD-PBE0": 2.08, "HISS": 2.23, "HSE06, relaxed": 1.75}, "of_which_the_images'_correction_in_r²SCAN_eV": 0.1, "the_hole_as_it_relaxed_in_HSE06_directly,_with_that_method's_lengths_and_spins": {"atoms_with_at_least_0.1_of_the_hole's_spin": [{"atom": "O", "its_metals_(and_how_many_O_each_has)": "Ga at 1.89 Å (5 O), In at 2.22 Å (6 O), In at 2.56 Å (7 O)", "spin": 0.75}, {"atom": "O", "its_metals_(and_how_many_O_each_has)": "Ga at 2.02 Å (5 O), In at 2.11 Å (5 O), In at 2.24 Å (6 O), In at 2.34 Å (6 O)", "spin": 0.12, "from_the_first_Å": 2.41}], "from_the_chosen_site_Å": 0.16, "from_the_other_charges'_forms_Å": {"+2": 2.3}, "film's_change": {"furthest_move": "Ga by 0.34 Å", "bonds_broken": "1 In–O", "bonds_made": "1 Ga–O"}, "formation_energy_eV": {"HSE06, relaxed": 1.75}}}], "between_the_charges'_forms_in_r²SCAN_Å": {"+2 and +1": 2.3}, "levels_from_the_conduction_edge_eV": {"(+2/0)": {"r²SCAN": -1.34, "HSE06": -1.44, "DD-PBE0": -1.79, "HISS": -1.87, "HSE06, relaxed": -1.46}, "(+2/+1)": {"r²SCAN": -1.31, "HSE06": -1.15, "DD-PBE0": -1.49, "HISS": -1.51, "HSE06, relaxed": -1.16}, "(+1/0)": {"r²SCAN": -1.38, "HSE06": -1.73, "DD-PBE0": -2.08, "HISS": -2.23, "HSE06, relaxed": -1.75}}, "those_levels_over_the_valence_edge_eV": {"(+2/0)": {"r²SCAN": 0.2, "HSE06": 1.12, "DD-PBE0": 1.56, "HISS": 1.65, "HSE06, relaxed": 1.17}, "(+2/+1)": {"r²SCAN": 0.24, "HSE06": 1.41, "DD-PBE0": 1.85, "HISS": 2.01, "HSE06, relaxed": 1.46}, "(+1/0)": {"r²SCAN": 0.17, "HSE06": 0.83, "DD-PBE0": 1.26, "HISS": 1.29, "HSE06, relaxed": 0.87}}, "correlation_energy_U,_the_second_electron's_level_less_the_first's_eV": {"r²SCAN": -0.06, "HSE06": -0.59, "DD-PBE0": -0.59, "HISS": -0.72, "HSE06, relaxed": -0.59}, "note_on_the_runs": "A run of rough relaxations has up to four, with the time of all and the steps of the longest.", "run_times": ["rough r²SCAN relaxations of a search, in our DFT code, 26 runs (180 atoms): 167 to 1,718 s each on 4 vCPUs (AMD EPYC, Intel Xeon).", "relaxations with a learned potential, and not DFT (180 atoms): 11 s on one shared H100.", "r²SCAN relaxation and single point, in our DFT code, 3 runs (180 atoms): 166 to 447 s each on 8 vCPUs (AMD EPYC, Intel Xeon).", "single points in HSE06, DD-PBE0, HISS, with the search for lower states, in our DFT code, 2 runs (180 atoms): 45 to 142 s each on one H100.", "HSE06 relaxation and single point, in our DFT code, 3 runs (180 atoms): 27 to 55 s each on one H100.", "r²SCAN force constants by finite differences, in our DFT code, 2 runs (180 atoms): 689 to 1,100 s each on 8 vCPUs (Intel Xeon).", "rough r²SCAN relaxations of a search, in our DFT code (180 atoms): 60 s on 8 vCPUs (AMD EPYC).", "single points in HSE06, DD-PBE0, HISS, with the search for lower states, in our DFT code (180 atoms): 38 s on one H200.", "HSE06 relaxation and single point, in our DFT code (180 atoms): 20 s on one H200.", "single points in r²SCAN, HSE06, DD-PBE0, HISS, with the search for lower states, in our DFT code (180 atoms): 132 s on one H200.", "single points in HSE06, with the search for lower states, in our DFT code (180 atoms): 38 s on one H200."]}